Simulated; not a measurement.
{"formula": "BaHgS2", "space_group": "Pmc2_1", "property": "relaxed structure and ground state", "method": {"name": "PBE", "program": "VASP 6.6.1", "in_general": "The crystal is relaxed with density functional theory in VASP, a plane-wave PAW code, using PBE, a GGA functional, with spin. DFT starts from a learned potential's guess (PET-MAD or PET-OMat) where that lies near the starting structure, and from the starting structure too where the guess goes far. A few collinear magnetic orders are tried wherever a moment survives, and the relaxation keeps the starting symmetry unless such an order lowers it. All this is at 0 K, for perfectly ordered crystals, without zero-point energy, spin–orbit coupling, a Hubbard U or long-range dispersion forces. VASP gives the energies, forces and stresses, and our own optimiser moves the atoms and the cell, with the stress corrected for the finite cutoff."}, "structure": {"cell": {"a": 4.272, "b": 14.57, "c": 7.433}, "sites": [["Ba", "2a", 0, 0.1009, 0], ["Ba", "2a", 0, 0.3895, 0.327], ["Hg", "2b", 0.5, 0.1416, 0.5043], ["Hg", "2b", 0.5, 0.3539, 0.8427], ["S", "2a", 0, 0.2219, 0.6143], ["S", "2b", 0.5, 0.0165, 0.2755], ["S", "2b", 0.5, 0.2628, 0.1062], ["S", "2b", 0.5, 0.4687, 0.6174]], "relaxed_in": "PBE", "starting_structure": "a measured one from the Crystallography Open Database", "before_relaxation": {"space_group": "Pmc2_1", "cell": {"a": 4.217, "b": 14.409, "c": 7.335}, "sites": [["Ba", "2a", 0, 0.102, 0], ["Ba", "2a", 0, 0.391, 0.3233], ["Hg", "2b", 0.5, 0.1409, 0.5019], ["Hg", "2b", 0.5, 0.351, 0.8359], ["S", "2a", 0, 0.222, 0.6129], ["S", "2b", 0.5, 0.0164, 0.2757], ["S", "2b", 0.5, 0.2628, 0.1047], ["S", "2b", 0.5, 0.4682, 0.6138]]}}, "values": {"volume_Å3_per_atom": 28.92, "density_g_per_cm3": 5.77, "formation_energy_eV_per_atom": -1.191, "band_gap_eV": 1.2, "least_direct_gap_eV": 1.25, "magnetic_order": "none"}, "measured": ["Measured at an unlisted temperature: a = 4.217 Å, b = 14.409 Å and c = 7.335 Å (Wu et al., Inorganic Chemistry, 2015; COD 4342638). The relaxed volume is 3.8% larger. In the measured cell, the relaxed fractional coordinates put every atom within 0.06 Å of its measured place."], "notes_on_the_results": {"notes": ["Relaxed BaHgS₂: space group Pmc2_1, 16 atoms in the primitive cell, 28.92 Å³ per atom, 5.77 g/cm³", "Neighbours: Ba1 has 7 S (4 at 3.20, 2 at 3.28 and 1 at 3.37 Å). Ba2 has 7 S at 3.24 to 3.36 Å. Hg1 has 4 S (1 at 2.49, 2 at 2.57 and 1 at 3.06 Å) [HgS₄, with angles of 84, 98, 112 and 123°; 1 more S at 3.45 Å]. Hg2 has 2 S at 2.37 Å (169° apart) [3 more S at 3.29 to 3.34 Å]. S1 has 2 Hg at 2.57 Å (112° apart) and 2 Ba at 3.24 and 3.37 Å. S2 has 2 Hg at 2.49 and 3.06 Å and 4 Ba at 3.20 Å. S3 and S4 have 1 Hg at 2.37 Å and 4 Ba at 3.25 to 3.36 Å. The shortest Hg–Hg distance is 3.99 Å.", "Formation energy: −1.191 eV per atom, from bcc Ba (space group Im-3m), simple cubic Hg (space group Pm-3m, not its usual form) and orthorhombic S₈ (space group Fddd).", "Magnetism: no moments survive from a start with parallel spins.", "Band gap (PBE): 1.20 eV, indirect, from a point near k = (0.05, 0, 0) to the zone-boundary point k = (0, 0.5, 0). At their nearest, the two edges' k-points lie 0.23 Å⁻¹ apart. The least direct gap is 1.25 eV, at the zone-boundary point k = (0, 0.5, 0). Here k is in the reciprocal axes of the conventional cell."]}, "run_times": {"this_calculation": ["VASP, PBE single point, 2 runs (16 atoms): 42 s (12 k-points, spin-polarised, light settings) and 59 s (40 k-points) on 32 vCPUs (AMD EPYC).", "The learned potential PET-OMat, finite-difference Hessian to precondition DFT's relaxation (16 atoms): 9 s on 4 vCPUs (AMD EPYC).", "VASP, PBE relaxation (16 atoms, 12 k-points, 3 steps): 2.3 min on 32 vCPUs (AMD EPYC).", "VASP, PBE single point with band energies (16 atoms, 24 k-points, bands at 59 k-points): 2.1 min on 32 vCPUs (Intel Xeon).", "Together these used 3.3 vCPU-hours."]}}